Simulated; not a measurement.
{"formula": "Ta3CAs", "space_group": "Cmcm", "property": "orbital make-up of the electronic states", "method": {"name": "r²SCAN, with Löwdin's projections of the states", "program": "our DFT code", "known_error": "In our tests on 61 crystals, our DFT code and VASP agreed within 0.05 eV on a centre and 1 point on a share nine times in ten, but another choice of orbitals often changes a share by 10 to 60% of itself, and typically moves a centre by 0.1 eV, or by 0.3 for an early metal's d and 0.7 for a metal's p."}, "notes": ["Our DFT code projects the states on free atoms' orbitals, made orthogonal by Löwdin's method, and our own script averages over energy, so counts and shares are approximate.", "A shell's centre is the mean energy of the middle 80% of its filled states, over all its element's atoms, and its marks are the means around their 10% and 90% points. Its count includes its share of the bonds, so a formally empty shell has one too.", "Energies are from the Fermi level, and states are counted down to −17 eV. A shell may have gaps between its marks, so its centre is a mean and needn't be a level. Weight in a distant band can pull a mark far out, and the centre too.", "Densities of states are of both spins, and are converged to about 5%, except beside narrow peaks and in dips. Those at the Fermi level are averaged over about 0.1 eV, so beside a steep edge they take in its tail.", "The rest of the states lies in shells that aren't named, such as most elements' outer s, or in no orbital, as between the atoms. Most metals' empty p shells aren't projected on, so their neighbours' counts and shares take in part of that weight.", "These states are calculated without spin–orbit coupling, which would split Ta 5d."], "values": {"filled_shells": {"Ta 5d": {"electrons_per_atom": 4.0, "centre_eV": -3.57, "lower_mark_eV": -8.6, "upper_mark_eV": -0.7}, "C 2p": {"electrons_per_atom": 3.3, "centre_eV": -5.23, "lower_mark_eV": -7.2, "upper_mark_eV": -3.2}, "As 4s": {"electrons_per_atom": 1.5, "centre_eV": -13.13, "lower_mark_eV": -14.1, "upper_mark_eV": -9.2}, "As 4p": {"electrons_per_atom": 3.6, "centre_eV": -5.37, "lower_mark_eV": -7.5, "upper_mark_eV": -2.7}}, "states_at_the_fermi_level_per_eV_per_atom": 0.39, "mean_states_per_eV_per_atom_in_ranges_from_the_fermi_level": {"−1.5 to 0 eV": 0.36, "−0.3 to 0 eV": 0.38, "0 to 0.3 eV": 0.43, "0 to 1.5 eV": 0.57}, "shares_at_the_fermi_level_percent": {"Ta 5d": 82, "As 4p": 6, "C 2p": 4, "As 4s": 1, "the rest": 6}, "states_at_the_fermi_level_per_eV_per_atom_of_its_element": {"Ta 5d": 0.53, "C 2p": 0.086, "As 4s": 0.022, "As 4p": 0.11}}, "structure": {"cell": {"a": 3.331, "b": 10.821, "c": 8.136}, "sites": [["Ta", "4c", 0, 0.052, 0.25], ["Ta", "8f", 0, 0.3706, 0.0566], ["C", "4a", 0, 0, 0], ["As", "4c", 0, 0.7395, 0.25]], "relaxed_in": "r²SCAN", "starting_structure": "a calculated one from the Alexandria database"}, "ground_state": {"method": "r²SCAN", "program": "our DFT code", "energy_above_hull_meV_per_atom": 111, "magnetic_order": "none"}, "notes_on_the_results": {"notes": ["Within 1.5 eV of the Fermi level the density of states, per eV and atom and averaged over about 0.1 eV, is highest (0.66) at +0.70 eV. Within 1.5 eV of the Fermi level it is lowest (0.24) at −1.35 eV."]}, "run_times": {"this_property": ["Our DFT code, r²SCAN single point with density of states (10 atoms, 605 k-points, 3,528-point k-mesh for the density of states): 66 s on 16 vCPUs (Intel Xeon)."]}}